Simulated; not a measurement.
{"material": "amorphous SiO₂/largely crystalline HfO₂ with an oxide layer of 75% Po and 25% Dy", "family": "dipole layers between amorphous silica and largely crystalline hafnia", "design": {"dopant": "Dy", "codopant": "Po", "share": 75}, "added_cations_1e14_per_cm2": {"Dy": 1.81, "Po": 5.44}, "method": "Learned potentials made this structure. NEP89 quenched the two films, and PET-MAD relaxed them, and then, with every mass set to 25 u, melted the middle of the stack at 5000 K, held it at 3200 K for 4.5 ps, cooled it to 1400 K in 9 ps and then to 100 K, and relaxed it. r²SCAN in our DFT code at 500 eV (PAW, Γ point, dipole correction) then relaxed it for up to 12 steps, towards 0.12 eV/Å. Atoms tagged 0 stayed where the potentials put them, and those tagged 2 moved as one body. The undoped stacks' and crystalline oxides' values were calculated beforehand in our DFT code, with the same PAW files. A threshold shift is the vacuum step of a blank, which is the same stack with a layer of HfO₂, less this stack's. The learned potential is poor for open 4f shells, so it melted Y in place of Dy, and only the DFT relaxation tells the two apart. There Dy is trivalent, with its 4f electrons held in the core, so their levels are left out of the gap.", "check_against_measurements": "This method missed its check: for six elements, differences between mean shifts were 0.32 V off, where 0.25 was allowed and predicting no change gives 0.44. That supports a large change's direction, and not its size. The other quantities are unchecked. Measured with Dy alone, in other stacks: about −0.25 V from a 1 nm cap, of which an unknown share reached the interface (Van Elshocht et al., Journal of Vacuum Science and Technology B 27, 209, 2009). No measured shift was compared for Po.", "limits": "There is no silicon channel, gate metal or fixed charge, and the layer was put at the interface by hand. The potentials have no explicit long-range electrostatics. PET-MAD's energies favour large dipoles more than r²SCAN's do, so it probably exaggerates differences between layers. The slab's free faces can set its gap. The melt's height is fixed by an assumed volume for each oxide, which the added thickness mostly repeats.", "note": "This is one small glass. Its step scatters from glass to glass by 0.6 to 1.2 V, depending on the layer, so only the mean of many is a prediction. A state's shares are as our DFT code divides it among the atoms, and another division would give other shares.", "caution": "Some of these results are doubtful; see the notes after them.", "zero_of_the_shifts": "The blank only adds HfO₂ to HfO₂, which should shift nothing, yet its vacuum step lies 0.26 ± 0.05 V from that of the stack with no layer, for an unknown cause. So the zero of these shifts is unsure by about that much, and those from the blank were mostly more negative than the measured ones.", "threshold_shift_of_all_cells_V": {"mean": -0.756, "standard_error": 0.068, "cells": 127, "mean_from_the_stack_with_no_layer": -0.495}, "r2SCAN": {"vacuum_step_hafnia_less_silica_eV": -0.364, "slab_gap_eV": 2.697, "highest_filled_state_shares": {"O": 0.95, "Si": 0.0, "Hf": 0.05, "Po": 0.0, "Dy": 0.0}, "lowest_empty_state_shares": {"O": 0.47, "Si": 0.03, "Hf": 0.02, "Po": 0.46, "Dy": 0.01}, "threshold_shift_V": -1.228, "largest_force_left_eV_per_angstrom": 0.094, "dopants": {"Dy": {"effective_coordination_number": 5.67, "oxygen_bond_angstrom": 2.261, "share_of_its_oxygens_on_Si": 0.25, "share_of_its_oxygens_on_Hf": 0.42}, "Po": {"effective_coordination_number": 3.72, "oxygen_bond_angstrom": 2.088, "share_of_its_oxygens_on_Si": 0.21, "share_of_its_oxygens_on_Hf": 0.62}}, "Si_O_Si_bridges": 44, "oxygens_on_one_Si": 8, "O_O_bonds": 0}, "structure_from_the_learned_potentials": {"cell_angstrom": [10.5, 10.5, 29.0], "elements": "O O O Si O Si O Si O O O Si Si O Si O Si O O Si O O O Si Si O O O Si Si O Si O Si O Si O Si O Si O O Si O Si O O O O Si O O O O O O O O O O Si O Si O Si O O O O O Si O O O O O Hf O Hf Hf Hf Hf O O O O Hf O O Hf O O Hf O O Hf O O Hf O O O Hf O O O O Hf O Hf Hf O O O Hf O Hf O Hf O Hf O O Hf O O O O O O O O O O Hf Hf O Hf O Hf O O Hf O O Po O Po O O O Dy O O O O O Dy O Po O O Po O Po Po O", "tags": "00010110010111000001011011011100011010101001101101001010110000110101000111112111221121212222221222112111212122122211121211122221211211212212211211111111111111111111111", "positions_angstrom": [[5.747, 2.725, 7.372], [1.735, 3.892, 5.404], [0.318, 4.396, 7.55], [6.418, 2.922, 8.866], [6.294, 5.914, 7.232], [4.871, 3.403, 11.435], [1.729, 3.679, 9.62], [0.259, 4.372, 5.923], [9.318, 0.576, 5.142], [8.098, 7.81, 11.025], [5.131, 6.697, 5.137], [9.366, 8.782, 10.692], [0.749, 4.84, 9.044], [0.01, 4.714, 14.493], [8.843, 1.992, 5.802], [10.344, 5.91, 5.52], [7.461, 5.685, 8.335], [9.013, 8.357, 5.782], [1.593, 8.544, 7.506], [8.526, 1.024, 10.367], [6.5, 4.325, 5.182], [5.658, 8.822, 9.526], [6.874, 4.493, 14.664], [5.953, 2.95, 5.783], [1.5, 7.892, 8.989], [0.737, 3.632, 12.028], [3.918, 0.04, 8.369], [10.057, 5.018, 10.161], [10.157, 4.843, 11.818], [4.219, 8.943, 8.735], [9.634, 3.344, 5.312], [9.035, 6.769, 5.984], [1.346, 0.962, 8.175], [2.021, 3.183, 11.141], [3.256, 5.279, 15.997], [6.416, 5.857, 5.603], [0.131, 8.332, 9.774], [2.049, 9.017, 6.024], [7.251, 1.754, 9.694], [10.226, 0.905, 8.205], [6.802, 6.378, 9.606], [4.352, 7.884, 7.475], [3.193, 3.701, 6.132], [1.513, 6.28, 8.927], [6.54, 7.749, 10.399], [0.735, 9.336, 5.166], [2.934, 8.403, 9.65], [5.709, 6.058, 16.762], [9.304, 1.963, 7.371], [9.489, 0.037, 13.038], [8.743, 6.346, 7.557], [9.842, 10.011, 7.479], [3.363, 4.005, 11.622], [4.4, 3.028, 5.219], [9.991, 9.323, 12.079], [3.531, 5.275, 6.613], [5.179, 3.273, 9.837], [0.721, 0.065, 19.15], [7.236, 1.981, 5.467], [2.794, 10.474, 6.131], [9.833, 9.723, 5.878], [7.792, 6.409, 5.029], [3.482, 0.986, 12.425], [2.396, 1.599, 11.315], [3.943, 6.858, 6.239], [9.944, 1.409, 9.707], [7.516, 4.09, 8.652], [0.116, 6.309, 12.385], [2.828, 7.73, 5.426], [3.059, 2.506, 7.254], [2.815, 0.906, 7.484], [8.447, 9.948, 9.998], [7.274, 8.772, 18.387], [4.843, 1.901, 12.136], [5.58, 5.835, 19.768], [2.314, 5.658, 19.39], [0.389, 5.792, 23.541], [8.552, 6.965, 14.401], [0.264, 2.009, 19.743], [8.771, 0.517, 15.789], [2.14, 8.456, 22.436], [7.388, 5.793, 23.541], [2.192, 2.61, 20.242], [2.464, 8.398, 20.326], [7.389, 7.045, 21.957], [4.079, 1.125, 16.297], [9.138, 8.456, 22.439], [5.644, 3.14, 20.305], [7.386, 4.321, 22.153], [5.635, 3.205, 22.443], [0.387, 9.571, 22.153], [9.137, 4.645, 23.968], [7.39, 0.54, 23.547], [7.386, 1.794, 21.965], [9.124, 9.236, 16.717], [0.388, 0.539, 23.547], [5.643, 9.893, 23.968], [2.138, 4.643, 23.971], [4.041, 1.973, 19.715], [8.237, 10.242, 14.006], [7.391, 9.574, 22.15], [5.477, 8.3, 20.348], [7.143, 7.34, 19.901], [7.494, 3.331, 18.22], [5.633, 1.837, 23.919], [5.088, 7.057, 14.124], [2.136, 7.085, 23.909], [6.11, 4.684, 18.262], [5.638, 7.088, 23.911], [3.887, 5.792, 23.539], [9.499, 9.407, 18.732], [3.885, 4.319, 22.151], [9.136, 9.891, 23.971], [9.14, 1.835, 23.919], [1.704, 0.746, 15.458], [8.938, 8.288, 20.306], [3.999, 7.088, 16.035], [2.135, 1.833, 23.922], [5.357, 0.047, 17.342], [5.635, 4.647, 23.965], [2.162, 9.29, 18.481], [3.545, 7.734, 17.954], [8.835, 1.19, 11.971], [2.136, 3.202, 22.446], [0.388, 7.044, 21.956], [3.888, 7.045, 21.956], [2.14, 9.89, 23.966], [4.44, 3.387, 17.926], [9.14, 7.086, 23.913], [3.535, 0.274, 18.783], [8.824, 2.503, 15.004], [0.388, 1.792, 21.964], [6.985, 0.771, 16.544], [2.735, 7.907, 14.553], [9.136, 3.204, 22.445], [3.782, 6.955, 19.862], [3.885, 1.793, 21.964], [5.641, 8.456, 22.437], [0.17, 5.728, 16.918], [3.89, 0.54, 23.546], [3.893, 9.572, 22.153], [9.149, 3.037, 20.427], [7.432, 2.058, 19.739], [0.388, 4.319, 22.154], [5.964, 4.319, 12.152], [3.726, 7.863, 12.768], [8.883, 0.782, 19.206], [0.349, 5.829, 18.934], [2.015, 2.756, 16.012], [5.51, 8.706, 16.362], [0.493, 7.997, 18.451], [10.418, 3.541, 16.324], [8.645, 4.483, 12.379], [3.865, 9.899, 12.239], [7.764, 6.162, 18.32], [5.88, 0.89, 19.125], [0.003, 1.266, 16.561], [6.936, 6.145, 13.152], [0.341, 3.562, 18.486], [7.528, 3.025, 13.526], [0.186, 0.412, 14.051], [2.058, 9.685, 16.521], [0.052, 6.66, 14.513], [5.712, 7.458, 11.737], [3.95, 3.269, 15.883], [7.337, 7.61, 16.654], [2.907, 1.243, 13.881]]}, "structure_after_r2SCAN": {"cell_angstrom": [10.5, 10.5, 29.0], "elements": "O O O Si O Si O Si O O O Si Si O Si O Si O O Si O O O Si Si O O O Si Si O Si O Si O Si O Si O Si O O Si O Si O O O O Si O O O O O O O O O O Si O Si O Si O O O O O Si O O O O O Hf O Hf Hf Hf Hf O O O O Hf O O Hf O O Hf O O Hf O O Hf O O O Hf O O O O Hf O Hf Hf O O O Hf O Hf O Hf O Hf O O Hf O O O O O O O O O O Hf Hf O Hf O Hf O O Hf O O Po O Po O O O Dy O O O O O Dy O Po O O Po O Po Po O", "tags": "00010110010111000001011011011100011010101001101101001010110000110101000111112111221121212222221222112111212122122211121211122221211211212212211211111111111111111111111", "positions_angstrom": [[5.747, 2.725, 7.372], [1.735, 3.892, 5.404], [0.318, 4.396, 7.55], [6.384, 2.956, 8.866], [6.294, 5.914, 7.232], [4.793, 3.594, 11.393], [1.64, 3.764, 9.622], [0.259, 4.372, 5.923], [9.318, 0.576, 5.142], [8.052, 7.883, 11.068], [5.131, 6.697, 5.137], [9.34, 8.842, 10.747], [0.66, 4.913, 9.043], [-0.072, 5.003, 14.442], [8.843, 1.992, 5.802], [10.344, 5.91, 5.52], [7.461, 5.685, 8.335], [9.013, 8.357, 5.782], [1.593, 8.544, 7.506], [8.484, 1.072, 10.336], [6.5, 4.325, 5.182], [5.67, 8.85, 9.484], [6.606, 4.656, 14.617], [5.953, 2.95, 5.783], [1.474, 7.947, 9.01], [0.669, 3.846, 12.043], [3.918, 0.04, 8.369], [9.958, 5.118, 10.143], [10.055, 5.041, 11.822], [4.219, 8.948, 8.726], [9.634, 3.344, 5.312], [9.035, 6.769, 5.984], [1.346, 0.962, 8.175], [1.939, 3.355, 11.155], [2.919, 5.853, 15.944], [6.416, 5.857, 5.603], [0.139, 8.436, 9.837], [2.049, 9.017, 6.024], [7.191, 1.769, 9.666], [10.226, 0.905, 8.205], [6.835, 6.416, 9.594], [4.352, 7.884, 7.475], [3.193, 3.701, 6.132], [1.439, 6.341, 8.932], [6.52, 7.774, 10.387], [0.735, 9.336, 5.166], [2.93, 8.424, 9.653], [5.428, 6.55, 16.689], [9.304, 1.963, 7.371], [9.371, 0.218, 13.03], [8.743, 6.346, 7.557], [9.842, 10.011, 7.479], [3.288, 4.198, 11.575], [4.4, 3.028, 5.219], [9.9, 9.454, 12.142], [3.531, 5.275, 6.613], [5.144, 3.368, 9.814], [0.474, 0.588, 19.118], [7.236, 1.981, 5.467], [2.794, 10.474, 6.131], [9.833, 9.723, 5.878], [7.792, 6.409, 5.029], [3.427, 1.179, 12.404], [2.337, 1.78, 11.304], [3.943, 6.858, 6.239], [9.921, 1.426, 9.696], [7.516, 4.09, 8.652], [-0.031, 6.537, 12.334], [2.828, 7.73, 5.426], [3.059, 2.506, 7.254], [2.815, 0.906, 7.484], [8.425, 9.989, 10.004], [6.958, 9.349, 18.308], [4.773, 2.123, 12.157], [5.321, 6.417, 19.721], [2.022, 6.199, 19.328], [0.114, 6.388, 23.497], [8.392, 7.172, 14.466], [0.005, 2.548, 19.726], [8.631, 0.876, 15.707], [1.865, 9.053, 22.393], [7.113, 6.389, 23.497], [1.932, 3.166, 20.182], [2.208, 8.953, 20.277], [7.115, 7.641, 21.914], [3.945, 1.738, 16.241], [8.864, 9.052, 22.396], [5.387, 3.724, 20.237], [7.112, 4.917, 22.11], [5.361, 3.801, 22.4], [0.113, 10.167, 22.11], [8.862, 5.241, 23.925], [7.115, 1.136, 23.503], [7.112, 2.39, 21.922], [8.893, 9.618, 16.697], [0.114, 1.136, 23.504], [5.368, 10.489, 23.925], [1.864, 5.239, 23.927], [3.777, 2.531, 19.685], [8.098, 10.458, 13.983], [7.116, 10.17, 22.106], [5.193, 8.889, 20.295], [6.844, 7.941, 19.855], [7.239, 3.893, 18.166], [5.358, 2.433, 23.876], [4.976, 7.488, 14.117], [1.862, 7.681, 23.865], [5.857, 5.24, 18.231], [5.363, 7.684, 23.867], [3.612, 6.389, 23.496], [9.254, 9.952, 18.706], [3.61, 4.916, 22.107], [8.862, 10.488, 23.928], [8.865, 2.431, 23.876], [1.579, 1.156, 15.425], [8.66, 8.868, 20.249], [3.735, 7.654, 16.034], [1.861, 2.429, 23.878], [5.168, 0.593, 17.281], [5.361, 5.243, 23.922], [1.939, 9.836, 18.474], [3.319, 8.243, 17.956], [8.736, 1.323, 11.928], [1.861, 3.798, 22.402], [0.113, 7.64, 21.912], [3.614, 7.641, 21.912], [1.866, 10.487, 23.923], [4.154, 3.997, 17.889], [8.866, 7.682, 23.869], [3.281, 0.844, 18.717], [8.682, 2.83, 14.899], [0.113, 2.389, 21.92], [6.832, 1.182, 16.423], [2.544, 8.317, 14.413], [8.862, 3.801, 22.401], [3.507, 7.476, 19.853], [3.61, 2.39, 21.92], [5.366, 9.053, 22.393], [-0.117, 6.21, 16.794], [3.616, 1.136, 23.503], [3.618, 10.169, 22.109], [8.892, 3.615, 20.37], [7.185, 2.633, 19.708], [0.114, 4.916, 22.11], [5.88, 4.535, 12.08], [3.624, 8.134, 12.72], [8.626, 1.336, 19.149], [0.089, 6.372, 18.816], [1.787, 3.209, 15.921], [5.221, 9.237, 16.296], [0.25, 8.512, 18.408], [10.181, 3.918, 16.298], [8.541, 4.679, 12.393], [3.874, 10.117, 12.177], [7.498, 6.764, 18.252], [5.637, 1.487, 19.032], [-0.163, 1.637, 16.525], [6.771, 6.37, 13.227], [0.082, 4.081, 18.436], [7.355, 3.258, 13.456], [0.025, 0.685, 14.05], [1.99, 10.093, 16.458], [-0.105, 6.933, 14.498], [5.607, 7.497, 11.664], [3.672, 3.877, 15.876], [7.069, 8.164, 16.602], [2.788, 1.394, 13.836]]}, "notes_on_the_results": {"known_limit": "Where our DFT code holds a lanthanide's 4f shell in the core, it uses pslibrary's PAW files with an added f projector. That projector was set by agreement with VASP, so a repeat in VASP isn't wholly independent. "}, "run_times": ["melt and quench of 2 cells with the learned potential PET-MAD, 64 runs (167 atoms): 2,096 to 4,806 s each on 4 vCPUs (AMD EPYC, Intel Xeon).", "r²SCAN relaxation in our DFT code, 128 runs (167 atoms): 538 to 2,374 s each on 16 vCPUs (AMD EPYC, Intel Xeon).", "HSE06 single point in our DFT code, 4 runs (167 atoms): 766 to 1,958 s each on 16 vCPUs (AMD EPYC, Intel Xeon)."]}